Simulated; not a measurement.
{"formula": "Sr5Ca3Te8", "space_group": "R-3m", "property": "Bader charges", "method": {"name": "r²SCAN+rVV10, with Bader's analysis of the density", "program": "our DFT code", "known_error": "In our tests on over 100 crystals, our DFT code's and VASP's mean charges of an element differed by 0.01 e in the median, and by about 0.3 e at most, in perchlorates, where our DFT code's match a calculation with all the electrons."}, "notes": ["A Bader charge is not an oxidation state: in a salt it's usually smaller, and in an alloy it also counts how the atoms share the space.", "Our own script averages the atoms' charges, and gives any maximum of the density on a bond between two like atoms of a non-metal or metalloid to those atoms.", "The values leave out spin–orbit coupling.", "The remaining notes are on the crystal's structure and ground state.", "The gap in r²SCAN+rVV10 is typically 20 to 30% too narrow, by our tests.", "With spin–orbit coupling a gap in r²SCAN+rVV10 is usually too narrow, so it needn't be nearer the real one than the gap without."], "structure": {"cell": {"a": 9.26, "c": 22.692}, "sites": [["Sr", "3a", 0, 0, 0], ["Sr", "3b", 0, 0, 0.5], ["Sr", "9d", 0.5, 0, 0.5], ["Ca", "9e", 0.5, 0, 0], ["Te", "6c", 0, 0, 0.2542], ["Te", "18h", 0.1638, 0.8362, 0.5862]], "relaxed_in": "r²SCAN+rVV10", "starting_structure": "a calculated one from the Alexandria database"}, "values": {"mean_charges_e": {"Sr": 1.48, "Ca": 1.49, "Te": -1.48}, "mean_basin_volumes_Å3": {"Sr": 20.3, "Ca": 15.2, "Te": 51.8}}, "ground_state": {"method": "r²SCAN+rVV10", "program": "our DFT code", "energy_above_hull_meV_per_atom": 9, "magnetic_order": "none"}, "run_times": {"this_property": ["Our DFT code, r²SCAN+rVV10 single point with Bader charges (16 atoms, 4×4×4 k-mesh): 35 s on 4 vCPUs (AMD EPYC)."]}}